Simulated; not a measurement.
{"formula": "Ca8P2N3", "space_group": "C2/m", "property": "magnetic ground state among collinear orders", "method": {"name": "r²SCAN", "program": "dft", "known_error": "On insulators without a U in our tests, it told rightly whether a magnet has a net moment or is an antiferromagnet in 124 of 135, missed measured ordered moments by 0.4 μB on average, and gave an order to 9 of 22 that really have none. Its competing phases and elements may have used any of our builds. Put on one zero, their energies agreed within 0.13 meV per atom in nine of ten, but about one magnetic run in fifty ended in another state."}, "notes": ["The moments are spins alone, and a site's is that within a sphere whose radius is about 0.4 of its atom's shortest bond.", "A label such as Ca2 counts that element's sites, in the structure's order."], "caution": "Some of these results are doubtful; see the notes after them.", "values": {"magnetic_order": "antiferromagnetic", "kind_of_order_is_decided_in_this_method": true, "net_moment_μB_per_formula_unit": 0.0, "site_moments_μB": {"Ca2": [0.02, -0.02], "Ca3": [0.01, -0.01], "P": [0.04, -0.04], "N1": [0.01, -0.01], "N2": [0.01, -0.01]}, "list_of_orders": [{"order": "the ground state's order (spins opposed in none of the Ca2–Ca2 pairs at 3.20 Å and all of the P–P pairs at 4.36 Å)", "energy_meV_per_magnetic_atom": -4.0}, {"order": "spins opposed in none of the Ca2–Ca2 pairs at 3.20 Å, half of the P–P pairs at 4.36 Å and all of the Ca3–Ca3 pairs at 4.90 Å", "energy_meV_per_magnetic_atom": -2.4}, {"order": "spins opposed in all of the Ca2–Ca2 pairs at 3.20 Å, none of the P–P pairs at 4.36 Å, all of the Ca3–Ca3 pairs at 4.88 Å and none at 4.90 Å", "energy_meV_per_magnetic_atom": 0.0}, {"order": "parallel spins", "energy_meV_per_magnetic_atom": 0}]}, "structure": {"cell": {"a": 14.022, "b": 7.299, "c": 6.265, "beta": 108.95}, "sites": [["Ca", "4i", 0.0934, 0, 0.4033], ["Ca", "4i", 0.3999, 0, 0.5698], ["Ca", "8j", 0.1046, 0.2292, 0.8964], ["P", "4i", 0.2613, 0, 0.8188], ["N", "2a", 0, 0, 0], ["N", "4h", 0, 0.2566, 0.5]], "relaxed_in": "r²SCAN", "starting_structure": "a calculated one from the Alexandria database"}, "ground_state": {"method": "r²SCAN", "program": "dft", "energy_above_hull_meV_per_atom": 104}, "notes_on_the_results": {"notes": ["By their coarse meshes of k-points, the list's energies can be several meV off.", "Spins are parallel out to 3.20 Å, and opposed in all of the P–P pairs at 4.36 Å and in none of the Ca2–P pairs at 4.47 Å. Each spin is spread over several atoms or lies between them. The spin density's absolute value adds up to 0.98 μB per formula unit, and the moments within atomic spheres, without their signs, to 0.22. The state that counts as parallel spins has a net moment of 0.96 μB per formula unit.", "This is the lowest state found from 17 collinear starts. The list's distances and energies, per magnetic atom, are from rougher runs with fewer k-points, on the structure relaxed from parallel spins. With the full k-points, and relaxed only where that promised a gain, this state lies 5.0 meV per magnetic atom below parallel spins. Relaxing this order promised next to no gain, so its structure is the one to which the parallel start relaxed. Most of the moment lies outside the spheres of the atoms that count as magnetic, so these energies aren't couplings between those atoms' spins. The list leaves out the starts that lost their opposed spins, or that were compared only on other k-points. The atoms that count as magnetic here are 1/4 of the Ca and all of the P."]}}